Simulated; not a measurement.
{"property": "hyperfine couplings of a paramagnetic defect, as ESR and ENDOR would see them", "host": "α-Al₂O₃", "formula": "Al2O3", "defect": "an interstitial Co", "symbol": "Co_i", "charge": 1, "spin_S": "1", "method": "Every coupling is calculated by DFT, and not measured, in the plane-wave PAW program VASP 6.6.1 (a patched build), with the tensors as in Szász, Hornos, Marsman and Gali (Phys. Rev. B 88, 075202). Each is under its method's name: the screened hybrid HSE06; DD-PBE0, an unscreened hybrid with a share of 1/ε∞ = 0.322 of exact exchange (with ε∞ from r²SCAN in our DFT code); the meta-GGA r²SCAN; or the GGA PBEsol. With less exact exchange a trapped carrier tends to spread further. The cell has 190 sites, on r²SCAN's lattice from our DFT code, with the Γ point alone, a cutoff of 400 eV and the PAW files Al_GW, Co_pv and O. The starting structure and the spin came from an earlier search over sites, shapes and spins, in r²SCAN and HSE06 in our DFT code. HSE06 relaxed it at that spin, aiming at forces under 0.05 eV/Å. Each method was then made self-consistent at that one structure and spin, from HSE06's orbitals. The contact term includes VASP's perturbative term for the core's polarisation at Co and O, which VASP finds with a GGA's potential in every method. It leaves out the frozen core's polarisation at Al. No zero-field splitting is given, since this method can't give one for spins on heavier atoms or on separate anions. The calculation is scalar-relativistic, with no spin–orbit coupling, and so has no g shift and no orbital term. It has no vibrations either. Nuclear spins, moments and abundances are from EasySpin's table, after Stone (IAEA INDC(NDS)-0658 and 0650).", "lab_check": "For transition-metal guests' own nuclei, the method missed its check against 28 measured couplings: HSE06's median error in a coupling's size was 39%, with 8 within 30%. DD-PBE0's was 39%, r²SCAN's 51% and PBEsol's 48%. Even the 16 d³ and d⁵ ions of V to Fe, which have little orbital moment, were all too small in size in HSE06, by 30 to 57%. The 5 d⁷ and d⁸ ions of Co, Ni and Cu, whose orbital term is left out, were all too large, by 15 to 216%. For nuclei other than transition-metal guests' own, the method passed its check against 73 measured couplings of 45 centres: HSE06's median error in a coupling's size was 7%, with 65 within 30%. DD-PBE0's was 7%, r²SCAN's 10% and PBEsol's 19%. HSE06's median error in 16 measured quadrupole couplings' sizes was 8%, and 58 of 71 centres had the point group of their source's model. Signs weren't checked, and many of the measured values were read from abstracts or from others' tables. Another 8 measured centres have no finished calculation.", "known_error": "In tests in HSE06 on a few centres, the largest coupling of the atom with the most spin changed by up to 7% in a cell twice as large (5 centres, in SiC, AlN, Si₃N₄ and HfO₂), by up to 3% with a higher cutoff and finer grids (9 centres), and by under 1% when relaxed further (10). In the first two of those tests, weaker couplings changed by up to 11% and 6%. All of those were at the Γ point. For five more centres in smaller cells of InGaZnO₄, In₂O₃ and ZnO, three of them at a mean-value point, the higher cutoff and finer grids changed none by over 4%. In narrower gaps the spin reaches further, and the errors are larger: for Se⁺ in Si, in PBEsol, 512 sites on a mesh changed the nearest Si's coupling by about 20%, and a weaker one by over a factor of two. Each PAW file was tested on a few small radicals or free ions, against all-electron X2C in PySCF in the same functional, with the coupling's operator by our own code. Each isotope below has VASP's error in a for the worst test with s-like spin, and for the worst with pure p or d spin, whose a comes from polarisation alone, where there was such a test. Those errors are percentages of the all-electron HSE06 value, and a positive one lies on the side away from zero. With p or d spin, much of r²SCAN's and PBEsol's difference from HSE06 in a is this error in the core's treatment, so b and the atoms' spins compare the functionals more fairly. The field gradients weren't tested in that way. Quadrupole couplings of B, Zn, Ga, Ge and In may be somewhat off. Searching 47 defects again, with three times the random moves, found a state that was over 0.1 eV lower at 5 of their 154 stable charges (3%), all in oxides.", "definitions": "Couplings are for H = S·A·I, with the state's whole spin S, and include the sign of the isotope's magnetic moment. The isotropic part a is the contact term. The axial part b is half of the dipolar principal value of largest size, so an axial tensor has a + 2b along its axis and a − b across it. At g = 2, 28.0 MHz splits a line by 1 mT. Vzz is the electric field gradient's principal value of largest size, and η is |Vxx − Vyy|/|Vzz|. In the methods other than HSE06, b and Vzz are from the principal values whose axes lie nearest to HSE06's. An atom's spin is the net spin, in electrons, of all the space that is nearer to it than to any other atom, so a vacancy's is shared among its neighbours. The parts by angular momentum are those within its PAW sphere, which misses much of a diffuse orbital and can take in some of a neighbour's. Places are in Å from the defect's middle. They and the axes are in the Cartesian frame of the primitive cell below. A small v is a vacancy.", "notes": ["Spin lies in the d shell of Co. Except in high-spin d⁵ and octahedral d³, the missing orbital term can change its couplings by up to a factor of three, or even their sign.", "The quadrupole coupling of Al may be somewhat too small, through its PAW file."], "structure_in_HSE06": {"in_words": "One Co lies between the sites, with 6 O at 2.05 Å and 2 Al at 2.18 Å.", "atoms_as_element_x_y_z_spin": ["Co 0.00 0.00 0.00 1.84", "O 1.70 -0.08 -1.13 0.03", "O 0.93 1.43 1.13 0.03", "O 0.78 -1.52 1.13 0.03", "O -1.71 0.08 1.13 0.03", "O -0.93 -1.43 -1.13 0.03", "O -0.78 1.52 -1.13 0.03", "Al 0.00 0.00 2.18 -0.01", "Al 0.00 0.00 -2.18 -0.01"]}, "spin_on_all_atoms_by_element": {"HSE06": {"Al": -0.03, "Co": 1.84, "O": 0.18}, "DD-PBE0": {"Al": -0.03, "Co": 1.85, "O": 0.17}, "r²SCAN": {"Al": -0.02, "Co": 1.81, "O": 0.21}, "PBEsol": {"Al": -0.02, "Co": 1.75, "O": 0.27}}, "isotopes": {"⁵⁹Co": {"I": "7/2", "γ/2π_MHz/T": 10.077, "Q_barn": 0.42, "natural_abundance_percent": 100.0, "tests_on_radicals": {"with pure d spin": {"all_electron_a_in_HSE06_MHz": -307, "VASP's_error_percent": {"HSE06": 6, "r²SCAN": 34, "PBEsol": 7}}}}, "¹⁷O": {"I": "5/2", "γ/2π_MHz/T": -5.774, "Q_barn": -0.0256, "natural_abundance_percent": 0.038, "tests_on_radicals": {"with s-like spin": {"all_electron_a_in_HSE06_MHz": -275, "VASP's_error_percent": {"HSE06": 3, "r²SCAN": 15, "PBEsol": 6}}, "with pure p spin": {"all_electron_a_in_HSE06_MHz": -58.8, "VASP's_error_percent": {"HSE06": 5, "r²SCAN": 69, "PBEsol": 19}}, "VASP's_error_in_b_in_HSE06_percent": 2}}, "²⁷Al": {"I": "5/2", "γ/2π_MHz/T": 11.103, "Q_barn": 0.1466, "natural_abundance_percent": 100.0, "tests_on_radicals": {"with s-like spin": {"all_electron_a_in_HSE06_MHz": 640, "VASP's_error_percent": {"HSE06": -1, "r²SCAN": -5, "PBEsol": 0}}, "with pure p spin": {"all_electron_a_in_HSE06_MHz": -118, "VASP's_error_percent": {"HSE06": 4, "r²SCAN": 11, "PBEsol": -4}}, "VASP's_error_in_b_in_HSE06_percent": 0}}}, "about_the_shells": "No symmetry was imposed on the runs. The approximate point group has those of the crystal's operations that keep the nearby atoms within 0.07 Å (0.2 Å in a flexible network, if its bonds match), and the main spins and their couplings within 15%, in HSE06 or on a mesh if one was run. Spins and tensors are averaged over it, since the supercell and its k-point often have less symmetry than the defect. Where they split like nuclei by more than that, the group found is too low. A shell is the nuclei of one element that lie about as far from the defect's middle and whose principal values match within about 5% of the largest, by symmetry or by chance. Its values are their mean, and its place, neighbours and axis are those of one of them. Only the defect's own atoms, those with the most spin and the most strongly coupled are given, and none that lies nearly as close to the defect's image in the next cell. The values are for one frozen structure, whose spin can be gathered on fewer atoms than ESR finds. A real centre that hops or tunnels between like distortions shows their average, and one on another of the host's sites may differ.", "approximate_point_group": "S6", "shells": [{"nucleus": "⁵⁹Co", "count": 1, "role": "the defect's own and the one with the most spin in HSE06", "place_Å": "0.00 0.00 0.00", "neighbours": "6 O at 2.05 Å and 2 Al at 2.18 Å", "spin_on_each_atom": {"HSE06": 1.84, "DD-PBE0": 1.855, "r²SCAN": 1.806, "PBEsol": 1.749}, "spin_in_its_sphere_in_HSE06": {"p": 0.004, "d": 1.837}, "isotropic_a_MHz": {"HSE06": -189, "DD-PBE0": -198, "r²SCAN": -168, "PBEsol": -160}, "core's_part_of_a_in_HSE06_MHz": -225, "axial_b_MHz": {"HSE06": -22.9, "DD-PBE0": -22.9, "r²SCAN": -18.7, "PBEsol": -22.3}, "principal_values_in_HSE06_MHz": [-235, -166, -166], "axis_of_b_in_HSE06": "0.00 0.00 1.00", "quadrupole_coupling_eQVzz/h_MHz": {"HSE06": 13.1, "DD-PBE0": 14.8, "r²SCAN": 20.2, "PBEsol": 4.08}, "η_in_HSE06": 0.0}, {"nucleus": "¹⁷O", "count": 6, "place_Å": "-0.93 -1.43 -1.13", "from_the_nearest_atom_with_the_most_spin_Å": 2.05, "neighbours": "4 Al at 1.88 to 2.03 Å and 1 Co at 2.05 Å", "spin_on_each_atom": {"HSE06": 0.029, "DD-PBE0": 0.028, "r²SCAN": 0.034, "PBEsol": 0.042}, "spin_in_its_sphere_in_HSE06": {"s": 0.004, "p": 0.023}, "isotropic_a_MHz": {"HSE06": -19.0, "DD-PBE0": -18.8, "r²SCAN": -20.6, "PBEsol": -20.5}, "core's_part_of_a_in_HSE06_MHz": 1.91, "axial_b_MHz": {"HSE06": -3.94, "DD-PBE0": -3.82, "r²SCAN": -4.22, "PBEsol": -4.7}, "principal_values_in_HSE06_MHz": [-26.9, -15.2, -15.0], "axis_of_b_in_HSE06": "0.42 0.72 0.55", "quadrupole_coupling_eQVzz/h_MHz": {"HSE06": 1.74, "DD-PBE0": 1.74, "r²SCAN": 1.68, "PBEsol": 1.68}, "η_in_HSE06": 0.28}, {"nucleus": "²⁷Al", "count": 2, "place_Å": "0.00 0.00 2.18", "from_the_nearest_atom_with_the_most_spin_Å": 2.18, "neighbours": "6 O at 1.84 to 2.01 Å and 1 Co at 2.18 Å", "spin_on_each_atom": {"HSE06": -0.013, "DD-PBE0": -0.013, "r²SCAN": -0.012, "PBEsol": -0.011}, "spin_in_its_sphere_in_HSE06": {"s": -0.004, "p": -0.005, "d": -0.003}, "isotropic_a_MHz": {"HSE06": -17.9, "DD-PBE0": -18.0, "r²SCAN": -17.1, "PBEsol": -17.9}, "axial_b_MHz": {"HSE06": 0.94, "DD-PBE0": 0.93, "r²SCAN": 0.96, "PBEsol": 0.95}, "principal_values_in_HSE06_MHz": [-18.8, -18.8, -16.0], "axis_of_b_in_HSE06": "0.00 0.00 1.00", "quadrupole_coupling_eQVzz/h_MHz": {"HSE06": -5.38, "DD-PBE0": -5.22, "r²SCAN": -5.76, "PBEsol": -6.07}, "η_in_HSE06": 0.0}, {"nucleus": "²⁷Al", "count": 6, "place_Å": "-2.40 -1.39 -2.42", "from_the_nearest_atom_with_the_most_spin_Å": 3.68, "neighbours": "6 O at 1.84 to 1.97 Å", "spin_on_each_atom": {"HSE06": 0.002, "DD-PBE0": 0.002, "r²SCAN": 0.002, "PBEsol": 0.002}, "spin_in_its_sphere_in_HSE06": {"p": 0.001}, "isotropic_a_MHz": {"HSE06": 2.01, "DD-PBE0": 1.8, "r²SCAN": 2.38, "PBEsol": 3.13}, "axial_b_MHz": {"HSE06": 0.49, "DD-PBE0": 0.48, "r²SCAN": 0.5, "PBEsol": 0.53}, "principal_values_in_HSE06_MHz": [2.99, 1.61, 1.44], "axis_of_b_in_HSE06": "0.72 0.18 0.67", "quadrupole_coupling_eQVzz/h_MHz": {"HSE06": -2.24, "DD-PBE0": -2.28, "r²SCAN": -2.13, "PBEsol": -2.13}, "η_in_HSE06": 0.98}, {"nucleus": "²⁷Al", "count": 6, "place_Å": "0.01 -2.80 -0.24", "from_the_nearest_atom_with_the_most_spin_Å": 2.81, "neighbours": "6 O at 1.83 to 2.03 Å", "spin_on_each_atom": {"HSE06": -0.002, "DD-PBE0": -0.002, "r²SCAN": -0.002, "PBEsol": -0.002}, "isotropic_a_MHz": {"HSE06": -0.7, "DD-PBE0": -0.69, "r²SCAN": -0.8, "PBEsol": -0.88}, "axial_b_MHz": {"HSE06": 0.85, "DD-PBE0": 0.86, "r²SCAN": 0.84, "PBEsol": 0.81}, "principal_values_in_HSE06_MHz": [-1.56, -1.53, 1.0], "axis_of_b_in_HSE06": "-0.01 1.00 0.08", "quadrupole_coupling_eQVzz/h_MHz": {"HSE06": 1.99, "DD-PBE0": 2.02, "r²SCAN": 1.89, "PBEsol": 1.89}, "η_in_HSE06": 0.75}, {"nucleus": "¹⁷O", "count": 6, "place_Å": "-1.65 -2.86 -3.26", "from_the_nearest_atom_with_the_most_spin_Å": 4.64, "neighbours": "4 Al at 1.85 to 1.98 Å", "spin_on_each_atom": {"HSE06": 0.001, "DD-PBE0": 0.001, "r²SCAN": 0.001, "PBEsol": 0.002}, "spin_in_its_sphere_in_HSE06": {"p": 0.001}, "isotropic_a_MHz": {"HSE06": -0.66, "DD-PBE0": -0.6, "r²SCAN": -0.84, "PBEsol": -0.98}, "core's_part_of_a_in_HSE06_MHz": 0.05, "axial_b_MHz": {"HSE06": -0.17, "DD-PBE0": -0.17, "r²SCAN": -0.19, "PBEsol": -0.22}, "principal_values_in_HSE06_MHz": [-1.01, -0.49, -0.48], "axis_of_b_in_HSE06": "0.30 0.57 0.77", "quadrupole_coupling_eQVzz/h_MHz": {"HSE06": 2.38, "DD-PBE0": 2.38, "r²SCAN": 2.27, "PBEsol": 2.23}, "η_in_HSE06": 0.54}], "agreement_between_methods": {"about": "Each is against HSE06. The overlap is 1 − Σ|s − s′|/Σ(|s| + |s′|) over all atoms, and is 1 where their spins are the same. The counts and the mean are over the shells above that have a principal value of 5 MHz or more in HSE06, and the mean is of the changes' sizes, in the principal value whose axis lies nearest to that of HSE06's largest.", "DD-PBE0": {"overlap_of_the_atoms'_spins": 0.99, "shells_with_the_same_sign_of_a": "3 of 3", "same_strongest_shell": true, "mean_change_in_the_largest_principal_value_percent": 2}, "r²SCAN": {"overlap_of_the_atoms'_spins": 0.98, "shells_with_the_same_sign_of_a": "3 of 3", "same_strongest_shell": true, "mean_change_in_the_largest_principal_value_percent": 8}, "PBEsol": {"overlap_of_the_atoms'_spins": 0.96, "shells_with_the_same_sign_of_a": "3 of 3", "same_strongest_shell": true, "mean_change_in_the_largest_principal_value_percent": 8}}, "host_crystal": {"space_group": "R-3c", "primitive_cell_Å": ["-4.7596 0.0000 0.0000", "2.3798 -4.1219 0.0000", "-2.3798 1.3740 4.3321"], "supercell_matrix": [[-2, -3, -1], [0, 2, -1], [3, 0, -1]], "nearest_image_Å": 12.7}, "run_times": ["a rough start in PBEsol or PBEsol+U, an HSE06 relaxation, and the couplings in HSE06 and then in the three other methods, in VASP (191 atoms): 4,939 s on 16 vCPUs (AMD EPYC)."]}